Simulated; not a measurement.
{"film": "NbSi2", "face": "NbSi₂(10-12)", "precursor": "NbI5", "co_reactants": ["SiCl4", "H2"], "about": "A calculated cycle of thermal atomic layer deposition (ALD), in growth on one face of the film itself, so it says nothing of nucleation on another material. Its values are calculated, and use a measurement only where they say so. The precursor and the process may never have been tried, and volatility wasn't calculated. * marks an adsorbed species, (g) a gas and (s) a solid. Formulas show which atoms are joined, and no multiple bonds.", "caveat": "In rev-vdW-DF2's tests of this slab with Cl, CO and an adatom, a finer k-mesh than the energies' moved an energy of adsorption by up to 0.006 eV (0.5%), a wider cell (where the site was the same) by 0.01 eV (1.0%), and more held layers by 0.03 eV (2.5%), where the percentages are of those energies' mean size.", "series": ["Thermal ALD on NbSi₂(10-12) with SiCl4 and then H2, in which the metal's precursor changes", "Thermal ALD on NbSi₂(10-12) from NbI5, in which the co-reactant changes", "Thermal ALD from NbI5 and SiCl4 and then H2, in which the film or its face changes"], "conditions": "NbI5 at 10 Pa for 2 s, then SiCl4 at 100 Pa for 10 s, then H2 at 100 Pa for 10 s, each followed by 5 s in vacuum.", "method": {"slab": "The slab was cut from the crystal at rev-vdW-DF2's lattice (a = 4.810, c = 6.607 Å), and is 7.6 Å thick, with its lowest 52% of atoms held and Si outermost. In rev-vdW-DF2 it had the lowest surface energy, by only 1 to 3%, of 24 endings of 6 low-index faces that aren't polar, each in its smallest cell, at chemical potentials midway between those of the film's equilibria with its two neighbouring solids.", "dft": "Plane-wave PAW DFT in our DFT code. Each adsorbed fragment and each step was calculated alone on a slab about 11 to 14 Å wide. Learned potentials proposed poses and paths, and rev-vdW-DF2 gave the structures and the adsorbates' harmonic vibrations. r²SCAN+rVV10, optB88-vdW and RPBE are single points on those. optB88-vdW is close kin to rev-vdW-DF2, so their agreement shows little. RPBE has no dispersion, and can leave a molecule unbound on those structures, which acts as a false barrier to its landing, so its kinetics means little for bulky precursors.", "network": "The steps were listed by rule: the loss of each ligand, the scissions of small fragments, chosen transfers of H and of ligands, and the ways to volatile products. A step outside that list may be faster. A metal complex or silane that any of our cycles doses is taken only in the pose in which it lands, even where a step makes it on the face. Some have a form that is lower by 0.2 to about 2 eV, so such a step can be far too slow.", "rates": "Harmonic transition-state theory, on the adsorbates' own modes less a saddle's lowest, with those under 50 cm⁻¹ raised to that, and ideal gases with their full entropy. There's no tunnelling, and equivalent paths count once. Diffusion and a molecule's landing in its adsorbed state are assumed to have no barrier. An atom joins or leaves a solid, with no barrier, as a bare adatom. On a flat face a lone one usually lies well above the solid, so the last ligand may leave more easily at a real step or island. A metal atom can also do so with one of the face's O, as at a kink, and in a further run with one halogen. Either can give etching, which may or may not be real. Where DFT's layers of a compound film's own elements, or of Al or Zn, gather into islands, atoms also pass straight between those and the solids, which can speed etching as well as growth, though a step's values are a lone adatom's. Other atoms first have to leave theirs.", "simulation": "Our own mean-field rate equations, with 15 sites a nm² and nothing fitted to measurements, ran from the clean face for up to 100 cycles. Residues can go on building up for thousands, so even a growth that isn't marked as still changing may later fall, or stop. By-products never return, one with a metal, Si or B but no C or H leaves no faster than its vapour pressure in that functional allows (where it isn't also a reactant, and the calculated solids and 100 Pa of O2 can make it up; RPBE's is often many powers of ten above the others', and can give false etching), and the face keeps its structure. In a cycle, residues stay on top and block the face, and a solid that their chemical potentials favour is only noted. The precursor was also run by itself, on the steps that all its cycles on this face share, and once more with its metal's carbides, nitrides, oxides and phosphides free to grow and one atomic layer of the film within reach. Any carbon of its own can also become graphite, with no barrier, in a third such run, and in no other. In those three its own O, and its N except on a nitride, are crowded as its other fragments are. No other solid has a surface of its own, so the model can miss the growth of an oxide that ends a real window. The cycles ended sooner only where they repeated exactly, or were very slow to integrate. Any others are marked as still changing if their deposit varied by over 5% plus 0.005 atoms a nm² in the last 30, unless they swing. A swing's mean can depend on the time steps. The metal and each calculated compound of the film's two elements can grow, with no barrier to nucleation or to mixing, though a bare metal atom reaches a compound only through its pure solid, and one atomic layer of the earlier film can react in each cycle, or in the whole of a reactant's run by itself. Many windows rest on that depth. Si or B that nothing takes up stays adsorbed, so its dose limits itself by assumption. Bare foreign adatoms that are under 1e-20 a site name no solid, unless the face also holds islands of them, or bare carbon chains.", "crowding": "A fragment's binding weakens as in DFT's layers of it, or of one with the same two or more atoms other than H, and steeply beyond the densest, which a small cell can make too sharp for a large ligand. Any other, and NH3, is raised by the layer's spreading pressure times its van der Waals footprint, and if it's volatile by at most its binding. Any attraction in DFT's layers is left out, unless single atoms gather into islands. A gas with a calculated vapour pressure counts as volatile above 1e-4 Pa, a sharp switch that can itself start or stop the growth. Only this cycle's own layers lend their curves, so another cycle on this face may crowd the same fragment differently. A molecule that may lie on top of the layer takes almost no room, so one that evaporates slowly can pile up past a layer. A metal complex's saddle is raised as its reactants are, and any other by the mean of its two sides. There are no hydrogen bonds between unlike species, so NH3 and H2O are hindered too much. In 5678 of our rev-vdW-DF2 calculations of a fragment or a saddle in a layer of another, made after this rule was chosen, the mean rise was 0.52 eV, and 0.80 eV by this rule, whose mean error was 0.50 eV (77% of the rises' mean size). 40% of those layers were of O, CO, Cl or F, and 75% on pure metals. A full layer can jam, since a step's products need their whole size in it, which can give a false lack of growth. Growth can be very sensitive to those sizes: making one residue 7% smaller cut one cycle's a hundredfold, and giving fragments that differ only in H their own sizes, in place of one, moved some onsets by over 200 K, in several functionals alike. The model also assumes that H crowds only H, that bare metal atoms crowd only each other, that a co-reactant's own O, N, halogen, Si, B, Al or Zn species crowd only each other (but for O beside a halide or oxide precursor), and that all the rest crowd each other. In DFT's layers those groups do crowd each other. The assumption stands in for a real layer's defects and for reactions on top of it, so the groups' amounts can add up to more than a real face holds. One further run has a single group."}, "checks_against_measurements": ["This model missed our pass mark against published processes (70% of each outcome right, and temperatures within 50 K, better than guessing their median and 75% in order). So did an earlier version, whose cases guided its changes. It ran at its own doses, on flat faces, and is fitted to no case, but wasn't built blind to any. Growth counted, self-limited or not, at any temperature that the paper tried, unless one foreign solid stayed favoured. The figures are rev-vdW-DF2's. Its new cases are too few for a pass. Of 6 processes that grew the metal, it grew it in 3, but all of those are just old cases with one more dose. In 6 that grew an oxide or a nitride, it grew no metal, but nothing else either. For 7 precursors, its temperatures of decomposition were a mean 219 K from the published ones (42% of the absolute temperature; +162 K with its sign), or 120 K (23%; +40 K) if their carbon can become graphite, against 85 K for guessing their median. Many of the published ones are only upper bounds, and one is disputed. On the old cases, which are no test of the changes, it grew the metal in 19 of the 24 that did (RPBE in 4, and rev-vdW-DF2 in 2 if every adsorbate crowds every other), and wrongly in 3 of the 11 that didn't. It was off by 78 K (16%; +58 K) in 18 lowest reported temperatures of growth, against 47 K for guessing, and by 267 K (50%; +255 K) in 8 of decomposition, or 126 K (24%; +37 K) with graphite, against 86 K. Temperatures outside 50 to 650 °C count as those ends, and without graphite 9 of the 15 precursors didn't decompose below 650 °C. Most of the processes that grew the metal burn the ligands of Ru, Rh or Ir, and none confirms the model's growth from a chloride, or of a silicide or an aluminide.", "Against the tabulated enthalpies of 26 whole reactions of 12 precursors (halides, carbonyls and RuO₄), for each molecule of precursor, the mean absolute error was 1.57 eV (47% of the mean size) in rev-vdW-DF2, 1.59 (47%) in r²SCAN+rVV10, 1.94 (57%) in optB88-vdW and 1.76 (52%) in RPBE. Every one was too far uphill in every method, so the methods' spread doesn't show this error. VASP repeated three of them in all but RPBE, and was a further 0.05 to 0.36 eV uphill (2% to 13% of the error). In rev-vdW-DF2, 93 differences between them of over 0.3 eV (5.1 on average) were 15% off, and 95% had the right sign. So rev-vdW-DF2 missed our pass mark (0.5 eV and 15%). For 3 that burn two precursors' ligands, the mean absolute error was 5.53 eV (8.9% of the mean size) in rev-vdW-DF2, 4.46 (7.1%) in r²SCAN+rVV10, 5.67 (9.1%) in optB88-vdW and 4.88 (7.8%) in RPBE. So rev-vdW-DF2 missed our pass mark (the same).", "Against 15 barriers of small molecules on Ru, Rh, Ir and NiAl, derived from measurements (three are those of functionals that match molecular beams, one of them RPBE), the mean absolute error was 0.41 eV (46% of the mean size) in rev-vdW-DF2, 0.50 (55%) in r²SCAN+rVV10, 0.35 (39%) in optB88-vdW and 0.16 (18%) in RPBE. On average rev-vdW-DF2 put the 7 from the gas 0.56 eV (77%) too low, the 5 splittings on the surface 0.29 eV (31%) too low and the 3 recombinations 0.28 eV (22%) too high. In rev-vdW-DF2, 29 differences between them of over 0.2 eV (0.87 on average) were 58% off, and 86% had the right sign. So rev-vdW-DF2 missed our pass mark (0.2 eV and 25%, with differences under 50% off and 85% right in sign). RPBE met it. Trends between faces are barely tested. No measured case had a halogen, a precursor or a large ligand, or was on Mo or a silicide.", "Against 9 binding energies of H, O and small molecules on Ru, Rh and Ir, derived from measurements, the mean absolute error was 0.33 eV (29% of the mean size) in rev-vdW-DF2, 0.49 (43%) in r²SCAN+rVV10, 0.33 (29%) in optB88-vdW and 0.29 (25%) in RPBE. In rev-vdW-DF2, all of them were too strong. RPBE's error is mostly that of NH₃ and two alkanes, which it binds too weakly or not at all. In rev-vdW-DF2, 7 differences between them of over 0.2 eV (0.61 on average) were 25% off, and 100% had the right sign. So rev-vdW-DF2 missed our pass mark (0.2 eV and 25%, with differences under 50% off and 85% right in sign). Trends between faces are barely tested. No measured case had a halogen, a precursor or a large ligand, or was on Mo or a compound."], "this_network": {"fragments": 50, "steps": {"with a saddle": 63, "with no saddle on their lowest proposed path": 2, "with an estimated top": 5, "dropped, since a fragment of theirs falls apart by itself": 1}, "layers": 8}, "how_steps_are_given": "Each functional's list is the reaction energy and the barrier (electronic, in eV), and log10 of the rate constant per second at 200, 300 and 400 °C. All are for the bare face, and count from reactants that lie apart, so crowding changes them. A rate is the constant times each reactant's coverage, and a landing's is for one site at its dose's pressure. The bonds and the prefactor are rev-vdW-DF2's, and the prefactor goes with the electronic barrier at 300 °C. The lists of fastest steps rank only scissions, chosen transfers and desorption, and not additions or most other reverse steps, which may be faster.", "cycle": {"simulation": "rev-vdW-DF2's at 400 °C", "outcome": "etching; a dose converts or removes nearly all of the main solid within reach, so the amounts may depend on that assumed depth", "route": "A closed route for one unit of film, which doesn't run at any useful rate. It's pieced together from the commonest steps in any of that simulation's cycles, with a preference for taking up a co-reactant and for ordinary by-products.", "net": {"reaction": "NbI5(g) + 2 SiCl4(g) + 13/2 H2(g) → NbSi2(s) + 8 HCl(g) + 5 HI(g)", "electronic energy, and free energy at 200, 300 and 400 °C with each gas at 1 bar, in eV": {"rev-vdW-DF2": [7.57, 4.74, 4.18, 3.63], "r²SCAN+rVV10": [8.13, 5.3, 4.74, 4.18], "optB88-vdW": [8.51, 5.69, 5.12, 4.57], "RPBE": [6.96, 4.14, 3.57, 3.02]}, "agreement": "The functionals agree on the sign at 300 °C, where they differ by up to 1.55 eV, or 35% of its mean size.", "by_other_methods": {"about": "Enthalpy at 298 K, partly from measurement. The gases and the solid's free atoms are in each method, in Gaussians, with rev-vdW-DF2's vibrations. The atoms condense by their elements' measured enthalpies of sublimation (CRC Handbook, 2000), and a compound forms from its elements in rev-vdW-DF2. It has no spin–orbit coupling, whose lowering of a heavy atom would put deposition further downhill. No rate or simulation uses it. Against the tabulated enthalpies of 12 reductions of gaseous halides and oxides by H₂, the mean absolute error was 0.46 eV (20% of the mean size) in ωB97M-V, 0.55 (23%) in ωB97M(2) and 0.35 (15%) in CCSD(T). So ωB97M-V missed our pass mark (0.5 eV and 15%). On the 26 reactions by which the slabs' methods were checked, the mean absolute error was 0.72 eV (21% of the mean size) in ωB97M-V, 0.85 (25%) in ωB97M(2) and 0.32 (9.4%) in CCSD(T). On the 3 that burn ligands, the mean absolute error was 1.68 eV (2.7% of the mean size) in ωB97M-V, 1.68 (2.7%) in ωB97M(2) and 0.32 (2.1%) in CCSD(T) (on the 1 that gave a value). No scored case had Rh or Ir.", "enthalpy_at_25_°C_eV": {"CCSD(T)": 6.53, "ωB97M-V": 6.04, "ωB97M(2)": 6.88}}}, "doses": [{"dose": "NbI5", "sum": "NbI5(g) + 2 Si* → NbSi2(s) + 5 I*", "steps": [{"step": "NbI5(g) → NbI5*", "rev-vdW-DF2": [-3.54, 0.0, 3.5, 3.4, 3.4], "r²SCAN+rVV10": [-3.62, 0.0, 3.5, 3.4, 3.4], "optB88-vdW": [-3.32, 0.0, 3.5, 3.4, 3.4], "RPBE": [-1.53, 0.0, 3.5, 3.4, 3.4]}, {"step": "NbI5* → NbI4* + I*, with no saddle by assumption", "note": "Many starts of NbI5* fell apart as they relaxed on the learned potential PET-MAD, so the simulation lets it split and rejoin with no saddle, beside any path that has one. DFT didn't test that.", "reaction_energy_eV": {"rev-vdW-DF2": -1.44, "r²SCAN+rVV10": -1.86, "optB88-vdW": -1.37, "RPBE": -1.25}}, {"step": "NbI4* → NbI3* + I*", "rev-vdW-DF2": [-0.39, 0.19, 10.5, 10.8, 11.1], "r²SCAN+rVV10": [-0.34, 0.26, 9.7, 10.2, 10.6], "optB88-vdW": [-0.45, 0.19, 10.5, 10.9, 11.1], "RPBE": [-0.63, 0.19, 10.4, 10.8, 11.1], "bonds_at_the_saddle": "Nb–I 3.90 Å", "log10_prefactor": 12.5}, {"step": "NbI3* → NbI2* + I*", "rev-vdW-DF2": [-0.28, 0.22, 10.3, 10.7, 11.0], "r²SCAN+rVV10": [-0.14, 0.41, 8.3, 9.1, 9.6], "optB88-vdW": [-0.19, 0.25, 10.0, 10.5, 10.8], "RPBE": [0.03, 0.17, 10.8, 11.1, 11.3], "bonds_at_the_saddle": "Nb–I 3.44 Å", "log10_prefactor": 12.6}, {"step": "NbI2* → NbI* + I*", "rev-vdW-DF2": [0.16, 0.41, 8.4, 9.2, 9.7], "r²SCAN+rVV10": [0.03, 0.34, 9.2, 9.8, 10.2], "optB88-vdW": [0.14, 0.37, 8.8, 9.5, 10.0], "RPBE": [-0.37, 0.0, 13.0, 13.1, 13.1], "bonds_at_the_saddle": "Nb–I 3.42 Å", "log10_prefactor": 12.8}, {"step": "NbI* → Nb* + I*", "rev-vdW-DF2": [0.63, 0.78, 4.1, 5.5, 6.5], "r²SCAN+rVV10": [0.43, 0.81, 3.8, 5.3, 6.3], "optB88-vdW": [0.68, 0.83, 3.6, 5.1, 6.2], "RPBE": [0.87, 0.96, 2.1, 3.9, 5.2], "bonds_at_the_saddle": "Nb–I 3.80 Å", "log10_prefactor": 12.4}, {"step": "Nb* → Nb(s)", "reaction_energy_eV": {"rev-vdW-DF2": -0.3, "r²SCAN+rVV10": 0.05, "optB88-vdW": -0.34, "RPBE": -0.16}}, {"step": "1/2 Nb(s) + Si* → 1/2 NbSi2(s)", "times": "2", "reaction_energy_eV": {"rev-vdW-DF2": -0.68, "r²SCAN+rVV10": -0.78, "optB88-vdW": -0.56, "RPBE": -0.66}}]}, {"dose": "SiCl4", "sum": "2 SiCl4(g) → 2 SiCl* + 6 Cl*", "steps": [{"step": "SiCl4(g) → SiCl4*", "times": "2", "rev-vdW-DF2": [-0.41, 0.0, 4.8, 4.8, 4.7], "r²SCAN+rVV10": [-0.41, 0.0, 4.8, 4.8, 4.7], "optB88-vdW": [-0.52, 0.0, 4.8, 4.8, 4.7], "RPBE": [0.22, 0.22, -0.9, -0.2, 0.3]}, {"step": "SiCl4* → SiCl3* + Cl*", "times": "2", "rev-vdW-DF2": [-1.19, 0.45, 7.6, 8.4, 9.0], "r²SCAN+rVV10": [-1.1, 0.53, 6.7, 7.7, 8.4], "optB88-vdW": [-1.06, 0.5, 7.1, 8.0, 8.6], "RPBE": [-0.57, 0.76, 4.3, 5.7, 6.6], "bonds_at_the_saddle": "Si–Cl 2.17 Å", "log10_prefactor": 12.4}, {"step": "SiCl3* → SiCl2* + Cl*", "times": "2", "rev-vdW-DF2": [-0.39, 0.12, 11.2, 11.4, 11.6], "r²SCAN+rVV10": [-0.5, 0.15, 10.9, 11.1, 11.3], "optB88-vdW": [-0.38, 0.15, 10.9, 11.1, 11.3], "RPBE": [-0.44, 0.2, 10.4, 10.8, 11.0], "bonds_at_the_saddle": "Cl–Si 2.42 Å", "log10_prefactor": 12.5}, {"step": "SiCl2* → SiCl* + Cl*", "times": "2", "rev-vdW-DF2": [-0.88, 0.21, 10.2, 10.6, 10.9], "r²SCAN+rVV10": [-0.96, 0.3, 9.2, 9.8, 10.2], "optB88-vdW": [-0.76, 0.31, 9.1, 9.7, 10.1], "RPBE": [-0.69, 0.27, 9.6, 10.1, 10.4], "bonds_at_the_saddle": "Si–Cl 2.34 Å", "log10_prefactor": 12.4}]}, {"dose": "H2", "sum": "13/2 H2(g) + 2 SiCl* + 6 Cl* + 5 I* → 8 HCl(g) + 5 HI(g) + 2 Si*", "steps": [{"step": "H2(g) → H2*", "times": "13/2", "rev-vdW-DF2": [-0.23, 0.0, 5.5, 5.3, 5.2], "r²SCAN+rVV10": [-0.3, 0.0, 5.8, 5.7, 5.7], "optB88-vdW": [-0.16, 0.0, 4.9, 4.8, 4.7], "RPBE": [-0.02, 0.0, 3.3, 3.5, 3.6]}, {"step": "SiCl* → Cl* + Si*", "times": "2", "rev-vdW-DF2": [-0.1, 0.69, 5.3, 6.6, 7.5], "r²SCAN+rVV10": [-0.1, 0.89, 3.1, 4.8, 5.9], "optB88-vdW": [-0.16, 0.71, 5.1, 6.4, 7.3], "RPBE": [0.0, 0.83, 3.8, 5.3, 6.4], "bonds_at_the_saddle": "Si–Cl 2.62 Å", "log10_prefactor": 12.6}, {"step": "H2* → 2 H*", "times": "13/2", "note": "Its top is the highest of several saddles.", "rev-vdW-DF2": [-0.68, 0.67, 6.6, 7.8, 8.7], "r²SCAN+rVV10": [-0.78, 0.73, 6.0, 7.3, 8.3], "optB88-vdW": [-0.68, 0.63, 7.0, 8.2, 9.1], "RPBE": [-0.61, 0.65, 6.8, 8.0, 8.9], "bonds_at_the_saddle": "H–H 0.77 Å", "log10_prefactor": 13.7}, {"step": "Cl* + H* → HCl*", "times": "8", "rev-vdW-DF2": [1.67, 1.72, -4.6, -1.4, 0.9], "r²SCAN+rVV10": [1.86, 1.88, -6.3, -2.8, -0.3], "optB88-vdW": [1.62, 1.7, -4.4, -1.2, 1.0], "RPBE": [1.36, 1.48, -2.0, 0.8, 2.7], "bonds_at_the_saddle": "Cl–H 1.36 Å", "log10_prefactor": 13.7}, {"step": "HCl* → HCl(g)", "times": "8", "rev-vdW-DF2": [0.23, 0.23, 11.8, 12.1, 12.3], "r²SCAN+rVV10": [0.23, 0.23, 11.9, 12.1, 12.3], "optB88-vdW": [0.27, 0.27, 11.4, 11.8, 12.0], "RPBE": [-0.02, 0.0, 13.0, 13.1, 13.1], "log10_prefactor": 14.1}, {"step": "H* + I* → HI*", "times": "5", "rev-vdW-DF2": [1.76, 1.87, -5.8, -2.4, 0.0], "r²SCAN+rVV10": [1.95, 1.95, -6.8, -3.1, -0.5], "optB88-vdW": [1.74, 1.84, -5.5, -2.2, 0.2], "RPBE": [1.63, 1.8, -5.1, -1.8, 0.5], "bonds_at_the_saddle": "I–H 1.71 Å", "log10_prefactor": 14.0}, {"step": "HI* → HI(g)", "times": "5", "rev-vdW-DF2": [0.38, 0.38, 11.3, 11.9, 12.2], "r²SCAN+rVV10": [0.39, 0.39, 11.2, 11.8, 12.1], "optB88-vdW": [0.38, 0.38, 11.3, 11.9, 12.2], "RPBE": [-0.09, 0.0, 13.0, 13.1, 13.1], "log10_prefactor": 15.2}]}]}, "competing_reactions": {"fastest_steps_of_each_reactant_and_ligand": {"NbI5*": [{"step": "NbI5* → NbI4* + I*", "note": "In DFT further bonds parted beyond its top.", "rev-vdW-DF2": [-1.44, 0.07, 12.0, 12.1, 12.2], "r²SCAN+rVV10": [-1.86, 0.05, 12.1, 12.2, 12.3], "optB88-vdW": [-1.37, 0.08, 11.8, 12.0, 12.1], "RPBE": [-1.25, 0.29, 9.6, 10.2, 10.5], "bonds_at_the_saddle": "Nb–I 3.54 Å", "log10_prefactor": 12.7}, {"step": "NbI5* + SiCl3* → NbI4* + SiCl3I*", "note": "In DFT further bonds parted beyond its top.", "rev-vdW-DF2": [-0.01, 0.45, 7.6, 8.5, 9.0], "r²SCAN+rVV10": [-0.47, 0.42, 8.0, 8.7, 9.3], "optB88-vdW": [-0.03, 0.55, 6.5, 7.6, 8.3], "RPBE": [-0.29, 0.74, 4.5, 5.9, 6.9], "bonds_at_the_saddle": "Nb–I 3.35 Å, I–Si 3.26 Å", "log10_prefactor": 12.4}, {"step": "NbI5* + Si* → NbI4* + SiI*", "note": "Its top isn't a converged saddle, but is held where a learned potential's was.", "rev-vdW-DF2": [-1.19, 0.6, 6.4, 7.5, 8.3], "r²SCAN+rVV10": [-1.6, 0.66, 5.7, 7.0, 7.8], "optB88-vdW": [-1.08, 0.6, 6.4, 7.5, 8.3], "RPBE": [-1.1, 0.83, 3.9, 5.5, 6.5], "log10_prefactor": 12.8}, {"step": "NbI5* → NbI5(g)", "rev-vdW-DF2": [3.54, 3.54, -18.7, -12.3, -7.9], "r²SCAN+rVV10": [3.62, 3.62, -19.5, -13.0, -8.4], "optB88-vdW": [3.32, 3.32, -16.3, -10.4, -6.2], "RPBE": [1.53, 1.53, 2.8, 5.4, 7.2], "log10_prefactor": 18.8}], "SiCl4*": [{"step": "SiCl4* → SiCl4(g)", "rev-vdW-DF2": [0.41, 0.41, 12.0, 12.5, 12.9], "r²SCAN+rVV10": [0.41, 0.41, 11.9, 12.5, 12.8], "optB88-vdW": [0.52, 0.52, 10.8, 11.6, 12.1], "RPBE": [-0.22, 0.0, 13.0, 13.1, 13.1], "log10_prefactor": 16.1}, {"step": "SiCl4* → SiCl3* + Cl*", "values": "as above"}], "H2*": [{"step": "H2* → H2(g)", "rev-vdW-DF2": [0.23, 0.23, 13.0, 13.1, 13.1], "r²SCAN+rVV10": [0.3, 0.3, 12.4, 12.8, 13.1], "optB88-vdW": [0.16, 0.16, 13.0, 13.1, 13.1], "RPBE": [0.02, 0.02, 13.0, 13.1, 13.1], "log10_prefactor": 15.1}, {"step": "H2* → 2 H*", "values": "as above"}, {"step": "H2* + I* → HI* + H*", "rev-vdW-DF2": [1.09, 1.43, -1.1, 1.4, 3.2], "r²SCAN+rVV10": [1.16, 1.5, -1.9, 0.8, 2.7], "optB88-vdW": [1.05, 1.41, -0.9, 1.6, 3.4], "RPBE": [1.01, 1.46, -1.4, 1.1, 3.0], "bonds_at_the_saddle": "H–H 1.44 Å, H–I 1.74 Å", "log10_prefactor": 14.0}]}, "the_precursor_alone": {"about": "One dose and purge of the precursor on the clean face at 400 °C, in rev-vdW-DF2's simulation.", "gases_given_off_less_taken_up_per_nm2": {"NbI4(g)": 940, "NbI5(g)": -940, "I(g)": 870, "SiI4(g)": 10, "I2(g)": 0.17}, "left_on_each_nm2": {"I*": 5.4}, "doubt": "For its gases to leave at 400 °C, the model's crowding has to weaken their binding: NbI4's by at least 1.5 eV. On a real face they may stay, or react in another way.", "one_of_its_routes": "NbI5(g) → NbI4(g) + I(g)", "steps": [{"step": "NbI5(g) → NbI5*", "values": "as above"}, {"step": "NbI5* → NbI4* + I*, with no saddle by assumption", "values": "as above"}, {"step": "NbI4* → NbI4(g)", "rev-vdW-DF2": [4.17, 4.17, -25.0, -17.5, -12.2], "r²SCAN+rVV10": [4.41, 4.41, -27.6, -19.6, -14.0], "optB88-vdW": [3.91, 3.91, -22.3, -15.2, -10.3], "RPBE": [2.09, 2.09, -2.8, 0.8, 3.4], "log10_prefactor": 19.2}, {"step": "I* → I(g)", "rev-vdW-DF2": [2.82, 2.82, -15.5, -10.4, -6.7], "r²SCAN+rVV10": [2.89, 2.89, -16.3, -11.0, -7.3], "optB88-vdW": [2.77, 2.77, -15.0, -9.9, -6.4], "RPBE": [2.25, 2.25, -9.5, -5.4, -2.5], "log10_prefactor": 14.4}]}, "by_thermodynamics": {"about": "Each reactant's most favourable overall reaction by itself or with the film, whatever its rate, among the calculated solids and this network's gases, by rev-vdW-DF2's free energy at 300 °C.", "NbI5": {"reaction": "1.321 NbSi2(s) + NbI5(g) → 0.4643 Nb5Si3(s) + 5/4 SiI4(g)", "electronic energy, and free energy at 200, 300 and 400 °C with each gas at 1 bar, in eV": {"rev-vdW-DF2": [-0.12, -0.29, -0.32, -0.35], "r²SCAN+rVV10": [-0.27, -0.43, -0.46, -0.5], "optB88-vdW": [-0.13, -0.3, -0.33, -0.36], "RPBE": [-0.25, -0.42, -0.45, -0.48]}, "agreement": "The functionals agree on the sign at 300 °C, where they differ by up to 0.14 eV, or 36% of its mean size."}, "SiCl4": "none", "H2": "none"}, "decomposition_in_the_gas": {"method": "Single points in Gaussian bases in our DFT code, on PBE0-D3(BJ) structures, for the single steps that a search with the learned potential OrbMol-v2 found likeliest. Saddles have transition-state theory's rates, and bonds that break without one a ceiling, from rejoining at every collision. The rates are for 10 Pa of the vapour in 100 Pa of N2, and are forward ones alone, so less is lost where the products rejoin. Surfaces, chains and routes of several steps aren't counted, and can be far faster. Against 5 measured rates of silanes' and aluminium alkyls' eliminations at high pressure, the rates were off by a mean factor of 18.1 in ωB97M-V, 19.8 in PBE0-D3(BJ) and 86.0 in r²SCAN-D4. As free-energy barriers, in ωB97M-V, 8 differences between them of over 0.2 eV (0.68 on average) were 29% off, and 100% had the right sign. So ωB97M-V missed our pass mark (tenfold, with differences under 50% off and 85% right in sign). No transition metal's rate was checked, nor the slowing at low pressure. These rates aren't in the simulation.", "NbI5": {"fastest_at_400_°C": "NbI5 → NbI4 + I", "doubts": ["Some of these results are doubtful; see the notes after them."], "log10 of a ceiling on the calculated channels' forward rate per second at 200, 300 and 400 °C": {"ωB97M-V": [3.8, 4.8, 5.5], "PBE0-D3(BJ)": [0.9, 2.7, 3.9], "r²SCAN-D4": [0.4, 2.3, 3.6], "ωB97M(2)": [0.5, 2.4, 3.6], "CCSD(T)": [1.1, 2.9, 4.0]}, "notes_on_the_results": {"doubts": ["ωB97M-V's energy of NbI5 → NbI4 + I is 37 kJ/mol below CCSD(T)'s 159 (both electronic), so the main value is unsure."]}}, "SiCl4": {"fastest_at_400_°C": "SiCl4 → SiCl3 + Cl", "log10 of a ceiling on the calculated channels' forward rate per second at 200, 300 and 400 °C": {"ωB97M-V": [-33.7, -25.2, -19.3], "PBE0-D3(BJ)": [-31.8, -23.6, -18.0], "r²SCAN-D4": [-31.6, -23.5, -17.9], "ωB97M(2)": [-33.3, -24.9, -19.1], "CCSD(T)": [-32.7, -24.4, -18.6]}}, "H2": {"fastest_at_400_°C": "H2 → 2 H", "log10 of a ceiling on the calculated channels' forward rate per second at 200, 300 and 400 °C": {"ωB97M-V": [-39.8, -31.6, -25.8], "PBE0-D3(BJ)": [-38.0, -30.1, -24.5], "r²SCAN-D4": [-39.4, -31.3, -25.6], "ωB97M(2)": [-39.8, -31.6, -25.8], "CCSD(T)": [-40.2, -31.9, -26.1]}}}}, "simulated_growth": {"about": "Simulated every 25 °C. Growth is the metal's atoms a nm² in the last cycle, and counts from 0.15. It's unlimited, as in chemical vapour deposition, if it's over 30 or if a dose of the precursor by itself still deposits over a quarter as much after 200 to 1,900 s of it, on the shared steps, which lack any traps or routes that this cycle's add. That deposit may then still be changing, by tenfold or more. What one reactant deposits otherwise is named at about that share, and etching is a net loss of the metal. Such rates assume an endless supply of gas. Self-limited growth needn't be saturated, since the cycle may clear the residues that stop a reactant by itself. A window is where growth is self-limited, the metal's share of the deposit is within 9 at.% of the film's, the precursor doesn't go on depositing with its residues, and no foreign solid is named. One is named only if it's favoured at the end of every dose (in unlimited growth, of the precursor's), among the elements and the incomplete set of compounds, nearly all binary, that were calculated. The face also has to hold over one atom a nm² of each of its foreign elements, even if only in whole ligands, so a solid may be favoured within a window too. Of several, the one that gains most for each of its atoms is named, though another may be more stable. All four functionals put every checked deposition from a halide, a carbonyl or RuO4 too far uphill, by about half of its enthalpy's mean size, so a lack of growth, or etching, may be false even where they agree.", "doubt": "NbI4 leaves as fast as its vapour pressure in the model allows at 75 to 125 °C in rev-vdW-DF2; 75 °C in r²SCAN+rVV10; 125 to 200 °C in optB88-vdW. That rate is an upper bound, and the pressure can be several powers of ten off, so any etching, onset or end of growth there is unsure. In rev-vdW-DF2 NbI5's dose is over 10,000 times its vapour pressure at 50 to 75 °C, so it would probably just condense there. The model doesn't let it, so any growth there may be false. In rev-vdW-DF2 at 175 to 400 °C a dose converts or removes nearly all of the main solid in the one layer within reach, so with a deeper reach it might go on. Near or below the simulated amounts of I*, DFT's layers rebuild the face or react, so their saturation is unsure, and a real face may go on reacting.", "rev-vdW-DF2": {"outcomes": {"50 to 100 °C": "no growth of NbSi2", "125 to 150 °C": "etching", "175 to 650 °C": "etching; a dose converts or removes nearly all of the main solid within reach, so the amounts may depend on that assumed depth"}, "°C": [100, 150, 200, 250, 300, 350, 400], "Nb in a cycle": [-0.074, -0.8, -5.0, -5.0, -5.0, -5.0, -5.0], "Si in a cycle": [-0.15, -1.6, -10, -10, -10, -10, -10], "Nb from the precursor alone": ["etches all within reach", "etches all within reach", "etches all within reach", "etches all within reach", "etches all within reach", "etches all within reach", "etches all within reach"], "still_changing_in_the_last_cycle": "75 °C", "at_100_°C_where_the_cycles_give_no_growth": {"left_on_each_nm2": {"Cl*": 4.0, "H*": 2.0, "NbI3*": 1.9, "I*": 1.1}}}, "r²SCAN+rVV10": {"outcomes": {"50 to 75 °C": "no growth of NbSi2", "100 °C": "no growth of NbSi2, with solid Nb3I8 favoured", "125 °C": "etching, with solid Nb3I8 favoured", "150 to 200 °C": "etching", "225 to 650 °C": "etching; a dose converts or removes nearly all of the main solid within reach, so the amounts may depend on that assumed depth"}, "°C": [100, 150, 200, 250, 300, 350, 400], "Nb in a cycle": [0, -0.78, -0.96, -5.0, -5.0, -5.0, -5.0], "Si in a cycle": [0, -1.6, -1.9, -10, -10, -10, -10], "Nb from the precursor alone": [0, "etches all within reach", "etches all within reach", "etches all within reach", "etches all within reach", "etches all within reach", "etches all within reach"], "where_the_film_loses_almost_only_Si,_which_can't_last": "75 °C", "at_100_°C_where_the_cycles_give_no_growth": {"left_on_each_nm2": {"I*": 6.8, "Cl*": 3.9, "H*": 2.1}}}, "optB88-vdW": {"outcomes": {"50 to 150 °C": "no growth of NbSi2", "175 °C": "etching", "200 to 650 °C": "etching; a dose converts or removes nearly all of the main solid within reach, so the amounts may depend on that assumed depth"}, "°C": [100, 150, 200, 250, 300, 350, 400], "Nb in a cycle": [0, -0.093, -5.0, -5.0, -5.0, -5.0, -5.0], "Si in a cycle": [0, -0.19, -10, -10, -10, -10, -10], "Nb from the precursor alone": [0, "etches all within reach", "etches all within reach", "etches all within reach", "etches all within reach", "etches all within reach", "etches all within reach"], "still_changing_in_the_last_cycle": "75 to 125 °C", "earlier_cycles_that_did_grow_where_the_last_doesn't,_if_ten_or_more": {"125 °C": 12}, "at_150_°C_where_the_cycles_give_no_growth": {"left_on_each_nm2": {"NbI3*": 2.2, "H*": 1.9, "NbCl3*": 1.8, "Cl*": 1.6}}}, "RPBE": {"outcomes": {"50 to 75 °C": "etching", "100 to 650 °C": "etching; a dose converts or removes nearly all of the main solid within reach, so the amounts may depend on that assumed depth"}, "°C": [100, 150, 200, 250, 300, 350, 400], "Nb in a cycle": [-3.0, -5.0, -5.0, -5.0, -5.0, -5.0, -5.0], "Si in a cycle": [-6.0, -10, -10, -10, -10, -10, -10], "Nb from the precursor alone": ["etches all within reach", "etches all within reach", "etches all within reach", "etches all within reach", "etches all within reach", "etches all within reach", "etches all within reach"]}, "rev-vdW-DF2, if every adsorbate crowds every other": {"50 to 75 °C": "no growth of NbSi2", "100 to 125 °C": "no growth of NbSi2, with solid NbI4 favoured", "150 to 175 °C": "no growth of NbSi2, with solid Nb3I8 favoured", "200 to 275 °C": "etching", "300 to 650 °C": "etching; a dose converts or removes nearly all of the main solid within reach, so the amounts may depend on that assumed depth"}, "rev-vdW-DF2, if a metal atom can join or leave the film with one halogen, as at a kink": {"50 °C": "no growth of NbSi2, with solid Nb3I8 favoured", "75 to 100 °C": "no growth of NbSi2", "125 °C": "etching", "150 to 650 °C": "etching; a dose converts or removes nearly all of the main solid within reach, so the amounts may depend on that assumed depth"}}, "one_simulated_cycle": {"about": "Cycle 5 of rev-vdW-DF2's simulation at 400 °C, on each nm². Only the largest amounts are given.", "doses": [{"dose": "NbI5", "gases_given_off_less_taken_up": {"NbI4(g)": 940, "NbI5(g)": -940, "I(g)": 870, "SiI4(g)": 11, "I2(g)": 0.17, "SiI2(g)": 0.0074}, "left_after_its_purge": {"I*": 5.4, "Cl*": 0.42}, "change_in_solids": {"NbSi2(s)": -5.0}}, {"dose": "SiCl4", "gases_given_off_less_taken_up": {"SiCl4(g)": -1.1, "SiCl2(g)": 0.29, "I(g)": 0.0064}, "left_after_its_purge": {"I*": 5.2, "Cl*": 3.9, "Si*": 0.4, "SiCl*": 0.24, "SiI*": 0.13}, "change_in_solids": {}}, {"dose": "H2", "gases_given_off_less_taken_up": {"HCl(g)": 3.7, "H2(g)": -2.8, "HI(g)": 2.0}, "left_after_its_purge": {"I*": 3.4, "Si*": 0.77, "Cl*": 0.42}, "change_in_solids": {}}]}, "simulated_window_up_to_400_°C": {"rev-vdW-DF2": "none", "r²SCAN+rVV10": "none", "optB88-vdW": "none", "RPBE": "none", "agreement": "No functional has one.", "rev-vdW-DF2, if every adsorbate crowds every other": "none", "rev-vdW-DF2, if a metal atom can join or leave the film with one halogen, as at a kink": "none"}}